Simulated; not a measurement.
{"formula": "Co2MoSi", "space_group": "P4/mmm", "property": "plasma frequency and Fermi velocity", "method": {"name": "r²SCAN", "program": "The DFT code and BoltzTraP2 26.3.1", "known_error": "In our tests on 28 metals, its plasma frequencies missed the measured ones by 13% in the median and were mostly too high, most of all in the magnets Fe and FeSn, at 1.7 and 2.6 times the measured."}, "notes": ["BoltzTraP2 interpolated the bands from 360 irreducible k-points. The sums over the Fermi surface are at 300 K, without spin–orbit coupling. The plasma frequency is Drude's, unscreened. All electrons are taken to have one mean free path λ, which isn't calculated. Correlations that make electrons heavier are left out.", "These are the figures of the magnetic order that is given, and can change much with that order.", "The remaining notes are on the crystal's structure and ground state.", "r²SCAN puts the magnetic metals Cr, Fe and Co too low in energy beside many of their compounds, so one that has been made can seem unstable, most of all where that element is among its competing phases.", "r²SCAN can give a metal moments that are too large, or that the real one lacks, and can choose the wrong order."], "caution": "The crystal's structure or ground state is in some doubt; see the notes after the results.", "values": {"plasma_frequency_eV": 5.58, "rms_fermi_velocity_1e5_m_per_s": 5.07, "resistivity_times_mean_free_path_1e-16_ohm_m2": 8.81, "lowest_plasma_frequency_eV": 4.27, "highest_plasma_frequency_eV": 6.14, "resistivity_times_mean_free_path_along_best_axis_1e-16_ohm_m2": 7.09, "resistivity_times_mean_free_path_along_worst_axis_1e-16_ohm_m2": 17.1, "spin_polarisation_of_current_percent": 13}, "structure": {"cell": {"a": 2.675, "c": 6.435}, "sites": [["Co", "2g", 0, 0, 0.2906], ["Mo", "1c", 0.5, 0.5, 0], ["Si", "1d", 0.5, 0.5, 0.5]], "relaxed_in": "r²SCAN", "starting_structure": "a calculated one from the Alexandria database"}, "ground_state": {"method": "r²SCAN", "program": "dft", "energy_above_hull_meV_per_atom": 108, "magnetic_order": "ferromagnetic", "kind_of_order_is_decided_in_this_method": false}, "notes_on_the_results": {"notes": ["The plasma frequency is 6.14 eV in the ab plane and 4.27 along c, with a root mean square of 5.58.", "The resistivity times λ is 7.09 × 10⁻¹⁶ Ω m² in the ab plane and 17.1 along c, with a harmonic mean of 8.81.", "The mean plasma frequency is 4.20 eV for the majority spin and 3.68 eV for the minority spin, which add in squares. In these sums the two spins have 0.38 and 0.15 states per eV and atom, with root-mean-square velocities of 4.53 and 6.22 × 10⁵ m/s. With one relaxation time, the current's spin polarisation is 13%, in favour of the majority spin.", "The remaining notes are on the crystal's structure and ground state.", "The magnetic order is undecided, since the lowest states are too close to rank with confidence."]}, "run_times": {"this_property": ["r²SCAN single point with band energies, 3 runs (4 atoms, 4,800 k-points, spin-polarised): from 6 s (bands at 147 k-points) to 11 s (bands at 360 k-points) on 16 vCPUs (AMD EPYC), summing to 26 s.", "BoltzTraP2, band interpolation and Boltzmann transport, 2 runs (4 atoms, 9 bands): 17 s (147 irreducible k-points) and 20 s (360 irreducible k-points) on 4 vCPUs (AMD EPYC).", "Together these used 9.4 vCPU-minutes."]}}